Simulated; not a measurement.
{"formula": "Cu2HfTe3", "space_group": "C2/m", "property": "point defect", "of": {"defect": "Te vacancy", "site": ["Te", "4i", 0.4152, 0, 0.6389]}, "method": {"name": "r²SCAN supercell at one k-point, searched from several starting structures in PBEsol, corrected for its size, and set against HSE06's band edges", "program": "VASP 6.6.1, with our DFT code for the band edges and the permittivity, and pydefect 0.10.1 for the correction", "known_error": "Seven anion vacancies' levels were 0.6 eV from measured ones on average; formation energies were 0.5 eV off for Schottky and Frenkel pairs, nearly all in halides, and a like calculation of neutral oxygen vacancies was 0.8 eV off."}, "notes": ["Charges from +2 to −2 were calculated, in a supercell of 48 atoms whose images lie 11.0 Å apart. There, at one mean-value k-point, away from Γ, VASP relaxed 13 defect structures with PBEsol, and then, with r²SCAN, the best at each charge that the defect held. A relaxation stops, often at its first step in the second functional, once it is predicted to gain under 4 meV more in the first or 8 meV in the second, and that gain is counted. One that runs out of steps may have up to 50 meV left. The size correction (after Kumagai and Oba) uses a static permittivity of 11 to 22 by axis, from our DFT code's perturbation theory with r²SCAN. That functional gives this crystal a direct gap of only 0.42 eV, so the permittivity is a rough one, from a coarse k-mesh that avoids the points of high symmetry. Of three sites it is on the one that is lowest at a charge of +2, by 0.63 and 0.98 eV in PBEsol. Its other charges were started only there, and on another site its levels may differ.", "The remaining notes are on the crystal's structure and ground state.", "The ground state's two gaps alone don't show whether spin–orbit coupling has inverted the bands.", "r²SCAN puts Cu's and Ag's filled d levels too high, so such a compound's gap is typically 0.6 to 1.1 eV too narrow, and can close."], "caution": "Some of these results are doubtful; see the notes after them.", "values": {"host_band_gap_eV": 0.55, "stable_charges": [2, 0], "transition_levels": [{"charges": "+2/0", "above_valence_band_eV": 0.28, "below_conduction_band_eV": 0.26}], "formation_energy_with_fermi_level_at_valence_band_top_eV": {"+2": 2.27, "+1": 2.66, "0": 2.83, "-1": 3.8}, "formation_energy_with_fermi_level_in_mid_gap_eV": 2.81, "growth_for_these_energies": {"favours_the_defect": "most", "chemical_potentials_from_elements_at_0_K_eV": {"Te": -0.36}, "in_equilibrium_with": ["elemental Cu", "solid HfTe₂ from the Materials Project"]}, "opposite_growth": {"chemical_potentials_from_elements_at_0_K_eV": {"Te": -0.03}, "in_equilibrium_with": ["solid CuTe from our own calculations", "solid HfTe₅ from the Materials Project"], "adds_to_formation_energy_eV": 0.34}, "capture_of_a_carrier": {"charge_before": 1, "captures": "electron", "zero_phonon_line_eV": 0.37, "relaxation_energy_eV": 0.79, "mean_phonon_energy_meV": null, "huang_rhys_factor": null, "classical_barrier_to_nonradiative_capture_eV": null, "emission_peak_if_radiative_eV": null, "emission_width_at_300_K_eV": null}}, "structure": {"cell": {"a": 20.421, "b": 4.079, "c": 7.314, "beta": 98.89}, "sites": [["Cu", "4i", 0.0487, 0, 0.1492], ["Cu", "4i", 0.2859, 0, 0.5752], ["Hf", "4i", 0.3535, 0, 0.9469], ["Te", "4i", 0.0807, 0, 0.8226], ["Te", "4i", 0.2496, 0, 0.2176], ["Te", "4i", 0.4152, 0, 0.6389]], "relaxed_in": "r²SCAN", "starting_structure": "a measured one from the Crystallography Open Database"}, "ground_state": {"method": "r²SCAN", "program": "our DFT code", "energy_above_hull_meV_per_atom": 0, "magnetic_order": "none"}, "notes_on_the_results": {"notes": ["Aligned by the mean electrostatic potential, HSE06's valence-band top lies 0.30 eV below r²SCAN's, and its conduction-band bottom 0.03 eV above r²SCAN's, whose gap is 0.21 eV with the supercell's settings. These values leave out spin–orbit coupling, which narrows the ground state's gap by 0.10 eV. Unless it is said below, a deep level stays put while those edges move, so its depth changes by that edge's shift.", "The level (+2/0) takes more than one electron at once (negative U), and there the charge +1 lies 0.11 eV higher. No negative state was found to be stable in the gap (though the crossing (0/−1) lies only 0.42 eV inside the conduction band).", "At a charge of +2, its 3 nearest Cu (at first 2.60 Å away) move about 0.55 Å outwards, and its nearest Hf (at first 2.74 Å away) moves about 0.5 Å outwards. At a charge of 0, one Cu atom nearby moves 1.2 Å towards the site, and then has 2 Cu at 2.50 to 2.82 Å, 2 Hf at 2.64 to 3.19 Å and 2 Te at 2.74 Å, while 2 other Cu atoms move 0.7 to 1.1 Å towards the site.", "At a charge of +1 the defect can capture an electron from the conduction-band bottom, which frees 0.37 eV. The atoms then rearrange, by 22.1 amu^½ Å in mass-weighted distance, and give 0.79 eV to phonons, which is more than that, so it gives off no light. Of that relaxation, 0.02 eV is the correction for the cell's size, mostly for the ions' polarisation beyond it. The motion and its forces are only those within the cell. An atom moves by 1.5 Å or more, so that distance is too long if a like site lies nearer. By the forces that set off that motion, the phonons' mean energy is 5 meV, and so the Huang–Rhys factor is 158. The two states' parabolas cross 0.06 eV up, which is the classical barrier to capture without light. Any error in HSE06's gap passes into these energies. This capture is at the level (+1/0), 0.17 eV above the valence-band top and 0.37 eV below the conduction-band bottom. That isn't among the levels above, since the state at a charge of +1 misses being stable by 0.11 eV where it comes nearest. In that state, with one unpaired electron and 68% of the atoms' spin on one Hf, its 3 nearest Cu (at first 2.60 Å away) move by 0.3 to 0.6 Å outwards, and its nearest Hf (at first 2.74 Å away) moves about 0.25 Å outwards. One pair of parabolas doesn't describe so long a move, so the phonons' energy, the Huang–Rhys factor and the barrier can't be trusted. In our tests in GaN, this method's emission peaks were 0.15 to 0.9 eV too low.", "That near the valence-band top, and at so high a charge, (+2/0) may not lie in the gap at all, given the error of the correction for the cell's size.", "At a charge of −1, where it isn't stable, the last carriers may be the band's own, which only so small a cell holds near the defect. The level (+2/0) lies inside r²SCAN's own valence band, and would leave the gap if it moved with that edge to HSE06's. Only the nearest neighbours are listed, so longer bonds may be left out."]}, "run_times": {"this_property": ["Our DFT code, r²SCAN single point (12 atoms, 36 k-points): 8 s on 4 vCPUs (AMD EPYC 9R45).", "Our DFT code, HSE06 single point with band energies, 3 runs (12 atoms, 64 k-points): from 3.5 min (bands at 3 k-points) to 6.2 min (bands at 10 k-points) on 16 vCPUs (AMD EPYC), summing to 15 min.", "Our DFT code, HSE06 single point (12 atoms, 64 k-points): 3.0 min on 16 vCPUs (AMD EPYC).", "Our DFT code, r²SCAN single point with band energies (12 atoms, 80 k-points, bands at 4 k-points): 13 s on 4 vCPUs (Intel Xeon 6975P-C).", "Our DFT code, r²SCAN DFPT permittivity and Born charges with their ground state (12 atoms, 36 k-points): 3.2 min on 16 vCPUs (AMD EPYC).", "Our DFT code, r²SCAN DFPT Γ-point phonons with their ground state (12 atoms, 36 k-points): 29 min on 16 vCPUs (Intel Xeon).", "pydefect, finite-size charge corrections, 15 runs: 2 to 3 s each on 4 vCPUs, summing to 32 s.", "Its runs, timed or not, include those on the perfect crystal, and any on an element, but not those behind its hull of competing phases."]}}